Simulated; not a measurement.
{"formula": "HfZr2", "space_group": "Cmcm", "property": "relaxed structure and formation energy", "method": {"name": "r²SCAN", "program": "dft", "known_error": "On alloys and other crystals with few anions or none in our tests, it missed measured formation enthalpies by 0.05 eV per atom and volumes by 1.5% on average. Its competing phases and elements may have used any of our builds. Put on one zero, their energies agreed within 0.13 meV per atom in nine of ten, but about one magnetic run in fifty ended in another state."}, "notes": ["A learned potential took the relaxation's first steps, and DFT finished it. No distortion of lower symmetry was looked for, except any that an order of spins or orbitals brings, so the crystal may be unstable against one.", "The values with spin–orbit coupling rest on a further run, with no atom moved. All the others leave it out.", "The hull is built from a list of measured and predicted phases of these elements, in the same method. Most of those were relaxed by a learned potential and then loosely by DFT, which in a few left the potential's cell as it was.", "In our tests the cohesive energies of 22 transition metals missed by 0.4 eV per atom on average, and a compound carries its elements' errors in proportion.", "The states at the Fermi level are averaged over about 0.1 eV.", "The formation energy is relative to hcp Hf and ω-Zr (lower in r²SCAN than its usual form)."], "caution": "Some of these results are doubtful; see the notes after them.", "structure": {"cell": {"a": 9.7, "b": 5.598, "c": 5.11}, "sites": [["Hf", "4c", 0, 0.1638, 0.25], ["Zr", "8g", 0.165, 0.6687, 0.25]], "relaxed_in": "r²SCAN", "before_relaxation": {"source": "a calculated one from the Open Quantum Materials Database", "space_group": "Cmcm", "cell": {"a": 9.659, "b": 5.571, "c": 5.135}, "sites": [["Hf", "4c", 0, 0.1644, 0.25], ["Zr", "8g", 0.1653, 0.6684, 0.25]]}}, "values": {"formation_energy_eV_per_atom": 0.011, "energy_above_hull_meV_per_atom": 42, "cohesive_energy_eV_per_atom": 5.9, "band_gap_eV": 0.0, "states_at_fermi_level_per_eV_per_atom": 0.74, "unenhanced_sommerfeld_coefficient_mJ_per_K2_per_mol_of_atoms": 1.73, "density_g_per_cm3": 8.64, "volume_Å3_per_atom": 23.12, "magnetic_order": "none", "formation_energy_with_spin_orbit_eV_per_atom": 0.01, "band_gap_with_spin_orbit_eV": 0.0, "states_at_fermi_level_with_spin_orbit_per_eV_per_atom": 0.75, "dimensions_of_bonding": 3, "is_polar": false, "nearest_neighbours_Å": {"Hf–Hf": 3.15, "Hf–Zr": 3.16}, "neighbours": {"Hf": "2 Hf at 3.15 Å and 10 Zr (4 at 3.16, 2 at 3.20 and 4 at 3.25 Å) [anticuboctahedron]", "Zr": "5 Hf (2 at 3.16, 1 at 3.20 and 2 at 3.25 Å) and 7 Zr at 3.17 to 3.25 Å [anticuboctahedron]"}, "lowest_mixture_of_other_formulas": [{"formula": "HfZr5", "space_group": "Pmmm", "share_of_atoms": 0.8, "formation_energy_eV_per_atom": -0.015, "structure_is_from": "our own calculations"}, {"formula": "Hf", "share_of_atoms": 0.2}], "energy_above_that_mixture_meV_per_atom": 23}, "measured": ["Measured on HfZr2 (phase not stated): band gap 0 eV (a metal, no gap)."], "notes_on_the_results": {"notes": ["The crystal lies 42 meV per atom above another structure of this formula, one from OQMD in space group P6/mmm. That structure has a formation energy of −0.030 eV per atom and 22.7 Å³ per atom, and is listed with 3 atoms in its primitive cell. On its own mesh of k-points, that structure's gap is zero in r²SCAN.", "No lower state came from starting with parallel or opposed spins."]}, "run_times": {"relaxation_and_ground_state": ["The learned potential PET-MAD, first guess at the structure, which DFT may not use (6 atoms): 10 s on 4 vCPUs (AMD EPYC).", "r²SCAN single point, 11 runs: from 11 s (6 atoms, 240 k-points, light settings) to 53 s (12 atoms, 120 k-points, spin-polarised, light settings) on 4 vCPUs (Intel Xeon), summing to 5.4 min.", "r²SCAN relaxation (6 atoms, 256 k-points, 4 steps): 24 s on 4 vCPUs (Intel Xeon).", "r²SCAN relaxation (6 atoms, 672 k-points, 3 steps): 9 s on 16 vCPUs (Intel Xeon).", "r²SCAN single point with band energies (6 atoms, 336 k-points, bands at 274 k-points): 9 s on 16 vCPUs (Intel Xeon).", "r²SCAN single point with density of states (6 atoms, 162 k-points, 1,296-point k-mesh for the density of states): 26 s on 4 vCPUs (Intel Xeon).", "r²SCAN+SOC single point with density of states (6 atoms, 162 k-points, 1,296-point k-mesh for the density of states): 36 s on 16 vCPUs (Intel Xeon).", "Together these used 40 vCPU-minutes."]}}